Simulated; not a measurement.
{"formula": "BaCa2Ir", "space_group": "Cmcm", "property": "relaxed structure and formation energy", "method": {"name": "r²SCAN+rVV10", "program": "our DFT code", "known_error": "On layered crystals in our tests, it missed measured formation enthalpies by 0.08 eV per atom and volumes by 1.9% on average. Its competing phases and elements may have used any of our builds. Put on one zero, their energies agreed within 0.13 meV per atom in nine of ten, but about one magnetic run in fifty ended in another state."}, "notes": ["A learned potential took the relaxation's first steps, and DFT finished it. No distortion of lower symmetry was looked for, except any that an order of spins or orbitals brings, so the crystal may be unstable against one.", "The values with spin–orbit coupling rest on a further run, with no atom moved. All the others leave it out. In our tests on six compounds, our DFT code and VASP differed by 0.01 eV per atom on average in the coupling's effect on the formation energy.", "The hull is built from a list of measured and predicted phases of these elements, in the same method. Most of those were relaxed by a learned potential and then loosely by DFT, which in a few left the potential's cell as it was.", "In our tests the cohesive energies of 22 transition metals missed by 0.4 eV per atom on average, and a compound carries its elements' errors in proportion.", "The states at the Fermi level are averaged over about 0.1 eV.", "The formation energy is relative to bcc Ba, fcc Ca and fcc Ir.", "Our list of phases has no other structure of this formula, so none was compared."], "caution": "Some of these results are doubtful; see the notes after them.", "values": {"formation_energy_eV_per_atom": -0.224, "energy_above_hull_meV_per_atom": 44, "cohesive_energy_eV_per_atom": 3.79, "band_gap_eV": 0.0, "states_at_fermi_level_per_eV_per_atom": 0.59, "unenhanced_sommerfeld_coefficient_mJ_per_K2_per_mol_of_atoms": 1.39, "density_g_per_cm3": 5.2, "volume_Å3_per_atom": 32.68, "magnetic_order": "none", "formation_energy_with_spin_orbit_eV_per_atom": -0.198, "band_gap_with_spin_orbit_eV": 0.0, "states_at_fermi_level_with_spin_orbit_per_eV_per_atom": 0.62, "dimensions_of_bonding": 2, "is_polar": false, "nearest_neighbours_Å": {"Ca–Ir": 2.95, "Ba–Ir": 3.08}, "neighbours": {"Ba": "2 Ir at 3.08 Å (86° apart) and 6 Ca (2 at 3.83 and 4 at 3.85 Å)", "Ca": "3 Ir (2 at 2.95 and 1 at 3.23 Å), 3 Ca (1 at 3.37 and 2 at 3.42 Å) and 3 Ba (1 at 3.83 and 2 at 3.85 Å)", "Ir": "6 Ca (4 at 2.95 and 2 at 3.23 Å) and 2 Ba at 3.08 Å"}, "lowest_mixture_of_other_formulas": [{"formula": "Ca3Ir", "space_group": "Pnma", "share_of_atoms": 0.633, "formation_energy_eV_per_atom": -0.29, "structure_is_from": "Alexandria"}, {"formula": "Ba6Ir", "space_group": "Pnma", "share_of_atoms": 0.292, "formation_energy_eV_per_atom": -0.159, "structure_is_from": "Alexandria"}, {"formula": "CaIr2", "space_group": "P6_3/mmc", "share_of_atoms": 0.075, "formation_energy_eV_per_atom": -0.51, "structure_is_by_analogy": true}], "energy_above_that_mixture_meV_per_atom": 44}, "structure": {"cell": {"a": 4.215, "b": 13.174, "c": 9.417}, "sites": [["Ba", "4c", 0, 0.0773, 0.25], ["Ca", "8f", 0, 0.3386, 0.0712], ["Ir", "4c", 0, 0.7481, 0.25]], "relaxed_in": "r²SCAN+rVV10", "before_relaxation": {"source": "a calculated one from the Alexandria database", "space_group": "Cmcm", "cell": {"a": 4.302, "b": 13.236, "c": 9.435}, "sites": [["Ba", "4c", 0, 0.0725, 0.25], ["Ca", "8f", 0, 0.3375, 0.0698], ["Ir", "4c", 0, 0.7494, 0.25]]}}, "notes_on_the_results": {"notes": ["The strongest bonds, judged by their lengths, form layers, and the shortest contact between those is Ba–Ca at 4.14 Å.", "No moments survive from a start with parallel spins.", "The Ba–Ca contact of 4.14 Å isn't counted as a bond, but is at most 5% longer than the mean of the bonds in the metals Ba and Ca, so the crystal's bonding may well be three-dimensional after all."]}, "run_times": {"relaxation_and_ground_state": ["The learned potential PET-MAD, first guess at the structure, which DFT may not use (8 atoms): 17 s on 4 vCPUs (AMD EPYC).", "Our DFT code, r²SCAN+rVV10 single point, 3 runs (8 atoms): from 10 s (144 k-points, light settings) to 40 s (48 k-points, spin-polarised) on 4 vCPUs (AMD EPYC), summing to 74 s.", "Our DFT code, r²SCAN+rVV10 single point (8 atoms, 400 k-points): 7 s on 16 vCPUs (AMD EPYC).", "Our DFT code, r²SCAN+rVV10 relaxation (8 atoms, 144 k-points, 4 steps): 11 s on 16 vCPUs (AMD EPYC).", "Our DFT code, r²SCAN+rVV10 single point with band energies (8 atoms, 240 k-points, bands at 168 k-points): 12 s on 16 vCPUs (AMD EPYC).", "Our DFT code, r²SCAN+rVV10 single point with density of states (8 atoms, 96 k-points, 768-point k-mesh for the density of states): 9 s on 16 vCPUs (AMD EPYC).", "Our DFT code, r²SCAN+rVV10+SOC single point with density of states (8 atoms, 96 k-points, 768-point k-mesh for the density of states): 38 s on 16 vCPUs (AMD EPYC).", "Together these used 27 vCPU-minutes."]}}